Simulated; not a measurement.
{"series": "Ions by the loss of Cl from CFClBrₙ, in the gas", "what_changes": "the number of Br ligands, n", "about": "These values are gathered from the members' own records, and the series may have further members that aren't given here. A pair of members is compared in the methods that have both. The methods disagree on it if two put it in opposite orders, each by more than any stated margin, and it's otherwise too close to tell if one is within that margin. Signs are counted likewise. A percentage is null where the mean size is within the margin. Agreement between methods doesn't show that they're right.", "quantities": [{"quantity": "the threshold at 0 K of dissociative attachment, with the electron on what is lost, in eV", "methods_and_checks": ["A threshold is the least energy that an electron has to bring for the parts at rest, with no barrier or resonance calculated, and a negative one means that the step gives out energy. Single points in PySCF, in a triple-zeta basis with diffuse functions (quadruple zeta for CCSD(T)), on ωB97X-D3(BJ) structures, with a shared spin–orbit shift and, unless the value is vertical, zero-point energy. A member may never have been made. Each ion has the lowest form that any start reached. Other isomers weren't searched for, and may lie lower. Thresholds of attachment aren't checked against measurements."], "members": [{"member": "e⁻ + CFCl → CF + Cl⁻", "ωB97M-V": -0.12, "PBE0-D3(BJ)": -0.06, "r²SCAN-D4": -0.08, "B2GP-PLYP-D3(BJ)": -0.23, "CCSD(T)": -0.15}, {"member": "e⁻ + CFClBr → CFBr + Cl⁻", "ωB97M-V": -1.04, "PBE0-D3(BJ)": -0.68, "r²SCAN-D4": -0.74, "B2GP-PLYP-D3(BJ)": -0.9, "CCSD(T)": -1.04}, {"member": "e⁻ + CFClBr2 → CFBr2 + Cl⁻", "ωB97M-V": -0.35, "PBE0-D3(BJ)": -0.43, "r²SCAN-D4": -0.55, "B2GP-PLYP-D3(BJ)": -0.42, "CCSD(T)": -0.36}], "agreement": {"margin": 0.05, "all methods": {"on_each_member's_sign": {"agree": 3, "disagree": 0}, "on_each_pair's_order": {"agree": 3, "disagree": 0}}, "PBE0-D3(BJ) against ωB97M-V": {"on_each_member's_sign": {"agree": 3, "disagree": 0}, "on_each_pair's_order": {"agree": 3, "disagree": 0}, "mean_difference": 0.113, "mean_absolute_difference_as_percent_of_the_mean_size": 33.1, "mean_absolute_difference_in_changes_between_members_as_percent_of_their_mean_size": 47.8}, "r²SCAN-D4 against ωB97M-V": {"on_each_member's_sign": {"agree": 3, "disagree": 0}, "on_each_pair's_order": {"agree": 3, "disagree": 0}, "mean_difference": 0.0467, "mean_absolute_difference_as_percent_of_the_mean_size": 35.8, "mean_absolute_difference_in_changes_between_members_as_percent_of_their_mean_size": 54.3}, "B2GP-PLYP-D3(BJ) against ωB97M-V": {"on_each_member's_sign": {"agree": 3, "disagree": 0}, "on_each_pair's_order": {"agree": 3, "disagree": 0}, "mean_difference": -0.0133, "mean_absolute_difference_as_percent_of_the_mean_size": 21.2, "mean_absolute_difference_in_changes_between_members_as_percent_of_their_mean_size": 27.2}, "CCSD(T) against ωB97M-V": {"on_each_member's_sign": {"agree": 3, "disagree": 0}, "on_each_pair's_order": {"agree": 3, "disagree": 0}, "mean_difference": -0.0133, "mean_absolute_difference_as_percent_of_the_mean_size": 2.6, "mean_absolute_difference_in_changes_between_members_as_percent_of_their_mean_size": 3.3}}}, {"quantity": "the threshold at 0 K of dissociative ionisation, in eV", "methods_and_checks": ["A threshold is the least energy that an electron has to bring for the parts at rest, with no barrier or resonance calculated, and a negative one means that the step gives out energy. Single points in PySCF, in a triple-zeta basis with diffuse functions (quadruple zeta for CCSD(T)), on ωB97X-D3(BJ) structures, with a shared spin–orbit shift and, unless the value is vertical, zero-point energy. A member may never have been made. Each ion has the lowest form that any start reached. Other isomers weren't searched for, and may lie lower. The check that follows covers only the members that are marked as within it. On 16 measured thresholds of dissociative ionisation (of halomethanes, three hydrides and three carbonyls), ωB97M-V is off by a mean of 0.25 eV (2.1%), which passes the limit of 3% that was set beforehand, as do its trends."], "members": [{"member": "e⁻ + CFCl → CF⁺ + Cl + 2 e⁻", "note": "It's within the check.", "ωB97M-V": 12.57, "PBE0-D3(BJ)": 12.85, "r²SCAN-D4": 12.94, "B2GP-PLYP-D3(BJ)": 12.51, "CCSD(T)": 12.44}, {"member": "e⁻ + CFClBr → CFBr⁺ + Cl + 2 e⁻", "ωB97M-V": 12.4, "PBE0-D3(BJ)": 12.48, "r²SCAN-D4": 12.42, "B2GP-PLYP-D3(BJ)": 12.31, "CCSD(T)": 12.36}, {"member": "e⁻ + CFClBr2 → CFBr2⁺ + Cl + 2 e⁻", "note": "It's within the check.", "ωB97M-V": 11.16, "PBE0-D3(BJ)": 11.12, "r²SCAN-D4": 11.05, "B2GP-PLYP-D3(BJ)": 11.05, "CCSD(T)": 11.17}], "agreement": {"margin": 0.05, "all methods": {"on_each_member's_sign": {"agree": 3, "disagree": 0}, "on_each_pair's_order": {"agree": 3, "disagree": 0}}, "PBE0-D3(BJ) against ωB97M-V": {"on_each_member's_sign": {"agree": 3, "disagree": 0}, "on_each_pair's_order": {"agree": 3, "disagree": 0}, "mean_difference": 0.107, "mean_absolute_difference_as_percent_of_the_mean_size": 1.1, "mean_absolute_difference_in_changes_between_members_as_percent_of_their_mean_size": 22.7}, "r²SCAN-D4 against ωB97M-V": {"on_each_member's_sign": {"agree": 3, "disagree": 0}, "on_each_pair's_order": {"agree": 3, "disagree": 0}, "mean_difference": 0.0933, "mean_absolute_difference_as_percent_of_the_mean_size": 1.4, "mean_absolute_difference_in_changes_between_members_as_percent_of_their_mean_size": 34.0}, "B2GP-PLYP-D3(BJ) against ωB97M-V": {"on_each_member's_sign": {"agree": 3, "disagree": 0}, "on_each_pair's_order": {"agree": 3, "disagree": 0}, "mean_difference": -0.0867, "mean_absolute_difference_as_percent_of_the_mean_size": 0.7, "mean_absolute_difference_in_changes_between_members_as_percent_of_their_mean_size": 3.5}, "CCSD(T) against ωB97M-V": {"on_each_member's_sign": {"agree": 3, "disagree": 0}, "on_each_pair's_order": {"agree": 3, "disagree": 0}, "mean_difference": -0.0533, "mean_absolute_difference_as_percent_of_the_mean_size": 0.5, "mean_absolute_difference_in_changes_between_members_as_percent_of_their_mean_size": 9.9}}}, {"quantity": "the threshold at 0 K of dissociative attachment, with the electron on what remains, in eV", "methods_and_checks": ["A threshold is the least energy that an electron has to bring for the parts at rest, with no barrier or resonance calculated, and a negative one means that the step gives out energy. Single points in PySCF, in a triple-zeta basis with diffuse functions (quadruple zeta for CCSD(T)), on ωB97X-D3(BJ) structures, with a shared spin–orbit shift and, unless the value is vertical, zero-point energy. A member may never have been made. Each ion has the lowest form that any start reached. Other isomers weren't searched for, and may lie lower. Thresholds of attachment aren't checked against measurements."], "members": [{"member": "e⁻ + CFCl → CF⁻ + Cl", "ωB97M-V": 3.01, "PBE0-D3(BJ)": 2.88, "r²SCAN-D4": 2.8, "B2GP-PLYP-D3(BJ)": 2.83, "CCSD(T)": 2.95}, {"member": "e⁻ + CFClBr → CFBr⁻ + Cl", "ωB97M-V": 1.29, "PBE0-D3(BJ)": 1.44, "r²SCAN-D4": 1.34, "B2GP-PLYP-D3(BJ)": 1.26, "CCSD(T)": 1.22}, {"member": "e⁻ + CFClBr2 → CFBr2⁻ + Cl", "ωB97M-V": 0.89, "PBE0-D3(BJ)": 0.92, "r²SCAN-D4": 0.74, "B2GP-PLYP-D3(BJ)": 0.83, "CCSD(T)": 0.79}], "agreement": {"margin": 0.05, "all methods": {"on_each_member's_sign": {"agree": 3, "disagree": 0}, "on_each_pair's_order": {"agree": 3, "disagree": 0}}, "PBE0-D3(BJ) against ωB97M-V": {"on_each_member's_sign": {"agree": 3, "disagree": 0}, "on_each_pair's_order": {"agree": 3, "disagree": 0}, "mean_difference": 0.0167, "mean_absolute_difference_as_percent_of_the_mean_size": 6.0, "mean_absolute_difference_in_changes_between_members_as_percent_of_their_mean_size": 13.2}, "r²SCAN-D4 against ωB97M-V": {"on_each_member's_sign": {"agree": 3, "disagree": 0}, "on_each_pair's_order": {"agree": 3, "disagree": 0}, "mean_difference": -0.103, "mean_absolute_difference_as_percent_of_the_mean_size": 7.9, "mean_absolute_difference_in_changes_between_members_as_percent_of_their_mean_size": 12.3}, "B2GP-PLYP-D3(BJ) against ωB97M-V": {"on_each_member's_sign": {"agree": 3, "disagree": 0}, "on_each_pair's_order": {"agree": 3, "disagree": 0}, "mean_difference": -0.09, "mean_absolute_difference_as_percent_of_the_mean_size": 5.2, "mean_absolute_difference_in_changes_between_members_as_percent_of_their_mean_size": 7.1}, "CCSD(T) against ωB97M-V": {"on_each_member's_sign": {"agree": 3, "disagree": 0}, "on_each_pair's_order": {"agree": 3, "disagree": 0}, "mean_difference": -0.0767, "mean_absolute_difference_as_percent_of_the_mean_size": 4.4, "mean_absolute_difference_in_changes_between_members_as_percent_of_their_mean_size": 1.9}}}]}